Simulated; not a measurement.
{"formula": "K3La2CeS6", "space_group": "C2/m", "property": "orbital make-up of the electronic states", "method": {"name": "r²SCAN+rVV10, with Löwdin's projections of the states", "program": "our DFT code", "known_error": "In our tests on 61 crystals, our DFT code and VASP agreed within 0.05 eV on a centre and 1 point on a share nine times in ten, but another choice of orbitals often changes a share by 10 to 60% of itself, and typically moves a centre by 0.1 eV, or by 0.3 for an early metal's d and 0.7 for a metal's p."}, "notes": ["Our DFT code projects the states on free atoms' orbitals, made orthogonal by Löwdin's method, and our own script averages over energy, so counts and shares are approximate.", "A shell's centre is the mean energy of the middle 80% of its filled states, over all its element's atoms, and its marks are the means around their 10% and 90% points. Its count includes its share of the bonds, so a formally empty shell has one too.", "Energies are from the valence-band top, and states are counted down to −12 eV, or −17 for K 3p, La 5d, Ce 5d and S 3p. A shell may have gaps between its marks, so its centre is a mean and needn't be a level. Weight in a distant band can pull a mark far out, and the centre too.", "The shares of the highest filled and the lowest empty state are means over any states that are degenerate with them. Those within 0.3 eV can differ, since a flatter band nearby can outweigh that state.", "The rest of the states lies in shells that aren't named, such as most elements' outer s, or in no orbital, as between the atoms. Most metals' empty p shells aren't projected on, so their neighbours' counts and shares take in part of that weight.", "The d shells of La and Ce are wide enough to take in part of the neighbours' states, so their weight in the filled states can be too high.", "The f shell of La is empty in the free atom, so its count is mixed in from other states, and its weight in the filled states depends much on the projection.", "These states are calculated without spin–orbit coupling, which would split Ce 4f.", "The remaining notes are on the crystal's structure and ground state.", "r²SCAN leaves the 4f electron of trivalent Ce at the Fermi level, which can make an insulator a metal. A partly filled 4f shell has several states in r²SCAN, and a calculation can end in one that is up to 0.1 eV per atom above the lowest.", "r²SCAN+rVV10 can choose the wrong magnetic order, or give one to a crystal that really has none."], "caution": "The crystal's structure or ground state is in some doubt; see the notes after the results.", "values": {"filled_shells": {"K 3p": {"electrons_per_atom": 6.0, "centre_eV": -14.4, "lower_mark_eV": -14.5, "upper_mark_eV": -14.2}, "La 5d": {"electrons_per_atom": 1.7, "centre_eV": null, "lower_mark_eV": null, "upper_mark_eV": -2.8}, "La 4f": {"electrons_per_atom": 0.2, "centre_eV": -2.5, "lower_mark_eV": -3.3, "upper_mark_eV": -2.2}, "Ce 5d": {"electrons_per_atom": 1.7, "centre_eV": null, "lower_mark_eV": null, "upper_mark_eV": -2.8}, "Ce 4f": {"electrons_per_atom": 1.2, "centre_eV": -0.26, "lower_mark_eV": -2.5, "upper_mark_eV": 0.0}, "S 3p": {"electrons_per_atom": 4.8, "centre_eV": -2.97, "lower_mark_eV": -3.8, "upper_mark_eV": -2.3}}, "shares_within_0.3_eV_of_the_valence_band_top_percent": {"Ce 4f": 99, "La 5d": 1}, "shares_within_0.3_eV_of_the_conduction_band_bottom_percent": {"Ce 4f": 73, "La 5d": 14, "Ce 5d": 4, "S 3p": 3, "La 4f": 2, "the rest": 5}, "shares_of_the_highest_filled_state_percent": {"Ce 4f": 100}, "shares_of_the_lowest_empty_state_percent": {"La 5d": 50, "Ce 5d": 25, "S 3p": 8, "the rest": 17}, "other_spins_edge_below_the_valence_band_top_eV": 2.04, "other_spins_edge_above_the_conduction_band_bottom_eV": 0.05, "top_and_bottom_have_opposite_spins": false}, "structure": {"cell": {"a": 7.369, "b": 12.765, "c": 7.659, "beta": 108.71}, "sites": [["K", "2a", 0, 0, 0], ["K", "4g", 0, 0.3334, 0], ["La", "4h", 0, 0.1667, 0.5], ["Ce", "2d", 0, 0.5, 0.5], ["S", "4i", 0.24, 0, 0.7113], ["S", "8j", 0.2357, 0.3347, 0.7115]], "relaxed_in": "r²SCAN+rVV10", "starting_structure": "a calculated one from the Alexandria database"}, "ground_state": {"method": "r²SCAN+rVV10", "program": "our DFT code", "energy_above_hull_meV_per_atom": 0, "magnetic_order": "ferromagnetic", "kind_of_order_is_decided_in_this_method": false}, "notes_on_the_results": {"notes": ["Part of La 5d lies far down, among the s bands, which pull its lower mark down to −12.5 eV, and can pull its centre too, which comes out at −4.25 eV, so neither is given as a value.", "Part of Ce 5d lies far down, among the s bands, which pull its lower mark down to −12.5 eV, and can pull its centre too, which comes out at −4.25 eV, so neither is given as a value.", "The highest energy at which K 3p holds most of the states is −14.27 eV, and the next band begins 1.15 eV above that.", "The remaining notes are on the crystal's structure and ground state.", "The magnetic order is undecided, since the lowest states are too close to rank with confidence. The spins lie 7.4 Å or more apart and hardly couple, so they would be paramagnetic at all but the lowest temperatures.", "Beside the open 4f shell of trivalent Ce, the gap in r²SCAN+rVV10 usually opens at the 4f levels, and one of this size was typically a third of HSE06's in our tests."]}, "run_times": {"this_property": ["Our DFT code, r²SCAN+rVV10 single point with density of states (12 atoms, 100 k-points, 648-point k-mesh for the density of states, spin-polarised): 72 s on 16 vCPUs (AMD EPYC)."]}}